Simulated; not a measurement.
{"formula": "Ba2VO4", "space_group": "P2_1/c", "property": "infrared spectrum", "method": {"name": "r²SCAN+U (U = 1 eV on V), from the harmonic vibrations at Γ and the Born charges, with those charges from Berry phases, and with the electronic permittivity in HSE06", "program": "dft", "known_error": "In our tests of r²SCAN on 200 measured infrared and Raman lines of 41 crystals, half of the frequencies were within 1.6% and nine in ten within 7%, soft ones worst, but no intensity was compared with a measurement; none of those tests was on a magnet."}, "notes": ["In our tests HSE06's electronic permittivity was 5% below the measured one in MnO, and 7 to 25% below PBEsol+U's in four oxides.", "By symmetry, the optical modes are 21Ag + 21Bg, seen in Raman spectra alone; and 20Au + 19Bu, seen in infrared spectra alone.", "Only a few kinds of bond are examined in naming a mode's motion, so it may also stretch others.", "The lines are at their harmonic, transverse frequencies. Stability away from Γ wasn't calculated. Intensities are areas, averaged over directions and for a mole of the formula as it's written. A relative one has the largest as 100, and is null where symmetry forbids the line. Brackets give the direction of the field that is absorbed. Only the main shares of the kinetic energy are given.", "The remaining notes are on the crystal's structure and ground state.", "r²SCAN+U can choose the wrong magnetic order, or give one to a crystal that really has none.", "A U can give moments to a compound with one d electron that really has none, as it does the metal SrVO₃, and VO₂, whose ions really pair."], "caution": "The crystal's structure or ground state is in some doubt; see the notes after the results.", "structure": {"cell": {"a": 6.129, "b": 7.69, "c": 11.643, "beta": 117.85}, "sites": [["Ba", "4e", 0.0266, 0.0043, 0.3029], ["Ba", "4e", 0.3154, 0.6564, 0.575], ["V", "4e", 0.3401, 0.2193, 0.5816], ["O", "4e", 0.1421, 0.178, 0.1353], ["O", "4e", 0.2467, 0.1739, 0.9268], ["O", "4e", 0.2905, 0.5078, 0.0825], ["O", "4e", 0.3358, 0.7407, 0.3316]], "relaxed_in": "r²SCAN+U (U = 1 eV on V)", "starting_structure": "a guess, made by putting other elements into another crystal's structure, and relaxing or resizing it with learned potentials"}, "values": {"infrared_active_lines": 39, "strongest_line_cm-1": 654, "its_intensity_km_per_mol": 1354, "total_intensity_km_per_mol": 5699, "highest_polar_longitudinal_frequency_cm-1": 801, "lines": [{"frequency_cm-1": 55, "symmetry": "Au (∥ b)", "relative_intensity": 0, "raman_active": false, "kinetic_energy": "Ba 80%"}, {"frequency_cm-1": 57, "symmetry": "Bu (⊥ b)", "relative_intensity": 1, "raman_active": false, "kinetic_energy": "Ba 69%, O 17%"}, {"frequency_cm-1": 60, "symmetry": "Ag", "relative_intensity": null, "raman_active": true, "kinetic_energy": "Ba 72%, O 22%"}, {"frequency_cm-1": 62, "symmetry": "Bg", "relative_intensity": null, "raman_active": true, "kinetic_energy": "Ba 85%"}, {"frequency_cm-1": 72, "symmetry": "Ag", "relative_intensity": null, "raman_active": true, "kinetic_energy": "Ba 82%, O 15%"}, {"frequency_cm-1": 74, "symmetry": "Au (∥ b)", "relative_intensity": 0, "raman_active": false, "kinetic_energy": "Ba 92%"}, {"frequency_cm-1": 75, "symmetry": "Bg", "relative_intensity": null, "raman_active": true, "kinetic_energy": "Ba 94%"}, {"frequency_cm-1": 81, "symmetry": "Ag", "relative_intensity": null, "raman_active": true, "kinetic_energy": "Ba 87%"}, {"frequency_cm-1": 82, "symmetry": "Bg", "relative_intensity": null, "raman_active": true, "kinetic_energy": "Ba 80%"}, {"frequency_cm-1": 84, "symmetry": "Bu (⊥ b)", "relative_intensity": 9, "raman_active": false, "kinetic_energy": "Ba 57%, O 36%"}, {"frequency_cm-1": 85, "symmetry": "Bg", "relative_intensity": null, "raman_active": true, "kinetic_energy": "Ba 86%"}, {"frequency_cm-1": 85, "symmetry": "Ag", "relative_intensity": null, "raman_active": true, "kinetic_energy": "Ba 93%"}, {"frequency_cm-1": 88, "symmetry": "Au (∥ b)", "relative_intensity": 0, "raman_active": false, "kinetic_energy": "Ba 97%"}, {"frequency_cm-1": 92, "symmetry": "Ag", "relative_intensity": null, "raman_active": true, "kinetic_energy": "Ba 86%"}, {"frequency_cm-1": 99, "symmetry": "Au (∥ b)", "relative_intensity": 0, "raman_active": false, "kinetic_energy": "Ba 85%"}, {"frequency_cm-1": 101, "symmetry": "Bu (⊥ b)", "relative_intensity": 0, "raman_active": false, "kinetic_energy": "Ba 94%"}, {"frequency_cm-1": 101, "symmetry": "Ag", "relative_intensity": null, "raman_active": true, "kinetic_energy": "Ba 89%"}, {"frequency_cm-1": 105, "symmetry": "Au (∥ b)", "relative_intensity": 0, "raman_active": false, "kinetic_energy": "Ba 94%"}, {"frequency_cm-1": 106, "symmetry": "Ag", "relative_intensity": null, "raman_active": true, "kinetic_energy": "O 60%, Ba 34%"}, {"frequency_cm-1": 108, "symmetry": "Bg", "relative_intensity": null, "raman_active": true, "kinetic_energy": "Ba 89%"}, {"frequency_cm-1": 113, "symmetry": "Bu (⊥ b)", "relative_intensity": 8, "raman_active": false, "kinetic_energy": "O 68%, Ba 29%"}, {"frequency_cm-1": 128, "symmetry": "Bg", "relative_intensity": null, "raman_active": true, "kinetic_energy": "Ba 57%, O 36%"}, {"frequency_cm-1": 128, "symmetry": "Au (∥ b)", "relative_intensity": 2, "raman_active": false, "kinetic_energy": "O 59%, Ba 27%"}, {"frequency_cm-1": 130, "symmetry": "Bu (⊥ b)", "relative_intensity": 7, "raman_active": false, "kinetic_energy": "Ba 67%, O 28%"}, {"frequency_cm-1": 136, "symmetry": "Bu (⊥ b)", "relative_intensity": 13, "raman_active": false, "kinetic_energy": "Ba 51%, O 44%"}, {"frequency_cm-1": 139, "symmetry": "Bg", "relative_intensity": null, "raman_active": true, "kinetic_energy": "O 84%", "motion": "turns VO₄ groups"}, {"frequency_cm-1": 143, "symmetry": "Au (∥ b)", "relative_intensity": 11, "raman_active": false, "kinetic_energy": "O 79%", "motion": "turns VO₄ groups"}, {"frequency_cm-1": 144, "symmetry": "Ag", "relative_intensity": null, "raman_active": true, "kinetic_energy": "O 84%", "motion": "turns VO₄ groups"}, {"frequency_cm-1": 146, "symmetry": "Bu (⊥ b)", "relative_intensity": 13, "raman_active": false, "kinetic_energy": "O 67%, Ba 25%"}, {"frequency_cm-1": 153, "symmetry": "Ag", "relative_intensity": null, "raman_active": true, "kinetic_energy": "O 57%, V 26%, Ba 16%", "motion": "shifts VO₄ groups"}, {"frequency_cm-1": 155, "symmetry": "Bg", "relative_intensity": null, "raman_active": true, "kinetic_energy": "O 62%, Ba 31%"}, {"frequency_cm-1": 160, "symmetry": "Ag", "relative_intensity": null, "raman_active": true, "kinetic_energy": "O 65%, V 31%", "motion": "shifts VO₄ groups"}, {"frequency_cm-1": 160, "symmetry": "Bg", "relative_intensity": null, "raman_active": true, "kinetic_energy": "O 49%, Ba 33%, V 18%"}, {"frequency_cm-1": 161, "symmetry": "Bu (⊥ b)", "relative_intensity": 16, "raman_active": false, "kinetic_energy": "O 60%, Ba 27%"}, {"frequency_cm-1": 162, "symmetry": "Au (∥ b)", "relative_intensity": 24, "raman_active": false, "kinetic_energy": "O 57%, V 22%, Ba 21%"}, {"frequency_cm-1": 163, "symmetry": "Bu (⊥ b)", "relative_intensity": 5, "raman_active": false, "kinetic_energy": "O 60%, Ba 27%"}, {"frequency_cm-1": 169, "symmetry": "Au (∥ b)", "relative_intensity": 0, "raman_active": false, "kinetic_energy": "O 78%, V 15%", "motion": "turns VO₄ groups"}, {"frequency_cm-1": 170, "symmetry": "Bg", "relative_intensity": null, "raman_active": true, "kinetic_energy": "O 56%, V 28%, Ba 16%", "motion": "shifts VO₄ groups"}, {"frequency_cm-1": 172, "symmetry": "Ag", "relative_intensity": null, "raman_active": true, "kinetic_energy": "O 54%, V 34%", "motion": "shifts VO₄ groups"}, {"frequency_cm-1": 175, "symmetry": "Au (∥ b)", "relative_intensity": 0, "raman_active": false, "kinetic_energy": "O 75%, V 18%", "motion": "turns VO₄ groups"}, {"frequency_cm-1": 183, "symmetry": "Ag", "relative_intensity": null, "raman_active": true, "kinetic_energy": "O 85%", "motion": "turns VO₄ groups"}, {"frequency_cm-1": 187, "symmetry": "Bg", "relative_intensity": null, "raman_active": true, "kinetic_energy": "O 67%, V 28%"}, {"frequency_cm-1": 188, "symmetry": "Bu (⊥ b)", "relative_intensity": 2, "raman_active": false, "kinetic_energy": "O 84%", "motion": "turns VO₄ groups"}, {"frequency_cm-1": 196, "symmetry": "Au (∥ b)", "relative_intensity": 0, "raman_active": false, "kinetic_energy": "O 64%, V 34%"}, {"frequency_cm-1": 204, "symmetry": "Bg", "relative_intensity": null, "raman_active": true, "kinetic_energy": "O 73%, V 24%", "motion": "turns VO₄ groups"}, {"frequency_cm-1": 241, "symmetry": "Ag", "relative_intensity": null, "raman_active": true, "kinetic_energy": "O 94%", "motion": "bends VO₄ groups"}, {"frequency_cm-1": 250, "symmetry": "Au (∥ b)", "relative_intensity": 0, "raman_active": false, "kinetic_energy": "O 94%", "motion": "bends VO₄ groups"}, {"frequency_cm-1": 258, "symmetry": "Bg", "relative_intensity": null, "raman_active": true, "kinetic_energy": "O 90%", "motion": "bends VO₄ groups"}, {"frequency_cm-1": 263, "symmetry": "Bu (⊥ b)", "relative_intensity": 1, "raman_active": false, "kinetic_energy": "O 86%", "motion": "bends VO₄ groups"}, {"frequency_cm-1": 282, "symmetry": "Au (∥ b)", "relative_intensity": 1, "raman_active": false, "kinetic_energy": "O 90%", "motion": "bends VO₄ groups"}, {"frequency_cm-1": 285, "symmetry": "Bu (⊥ b)", "relative_intensity": 10, "raman_active": false, "kinetic_energy": "O 61%, V 38%", "motion": "bends VO₄ groups"}, {"frequency_cm-1": 301, "symmetry": "Bg", "relative_intensity": null, "raman_active": true, "kinetic_energy": "O 90%", "motion": "bends VO₄ groups"}, {"frequency_cm-1": 302, "symmetry": "Ag", "relative_intensity": null, "raman_active": true, "kinetic_energy": "O 79%, V 19%", "motion": "bends VO₄ groups"}, {"frequency_cm-1": 303, "symmetry": "Bu (⊥ b)", "relative_intensity": 3, "raman_active": false, "kinetic_energy": "O 78%, V 21%", "motion": "bends VO₄ groups"}, {"frequency_cm-1": 312, "symmetry": "Ag", "relative_intensity": null, "raman_active": true, "kinetic_energy": "O 91%", "motion": "bends VO₄ groups"}, {"frequency_cm-1": 319, "symmetry": "Au (∥ b)", "relative_intensity": 0, "raman_active": false, "kinetic_energy": "O 73%, V 27%", "motion": "bends VO₄ groups"}, {"frequency_cm-1": 319, "symmetry": "Bg", "relative_intensity": null, "raman_active": true, "kinetic_energy": "O 92%", "motion": "bends VO₄ groups"}, {"frequency_cm-1": 322, "symmetry": "Au (∥ b)", "relative_intensity": 0, "raman_active": false, "kinetic_energy": "O 85%", "motion": "bends VO₄ groups"}, {"frequency_cm-1": 329, "symmetry": "Bu (⊥ b)", "relative_intensity": 6, "raman_active": false, "kinetic_energy": "O 83%, V 16%", "motion": "bends VO₄ groups"}, {"frequency_cm-1": 335, "symmetry": "Au (∥ b)", "relative_intensity": 12, "raman_active": false, "kinetic_energy": "O 71%, V 28%", "motion": "bends VO₄ groups"}, {"frequency_cm-1": 339, "symmetry": "Bg", "relative_intensity": null, "raman_active": true, "kinetic_energy": "O 77%, V 21%", "motion": "bends VO₄ groups"}, {"frequency_cm-1": 344, "symmetry": "Ag", "relative_intensity": null, "raman_active": true, "kinetic_energy": "O 80%, V 19%", "motion": "bends VO₄ groups"}, {"frequency_cm-1": 360, "symmetry": "Ag", "relative_intensity": null, "raman_active": true, "kinetic_energy": "O 76%, V 22%", "motion": "bends VO₄ groups"}, {"frequency_cm-1": 360, "symmetry": "Bu (⊥ b)", "relative_intensity": 1, "raman_active": false, "kinetic_energy": "O 79%, V 20%", "motion": "bends VO₄ groups"}, {"frequency_cm-1": 371, "symmetry": "Bg", "relative_intensity": null, "raman_active": true, "kinetic_energy": "O 82%, V 16%", "motion": "bends VO₄ groups"}, {"frequency_cm-1": 595, "symmetry": "Ag", "relative_intensity": null, "raman_active": true, "kinetic_energy": "O 74%, V 26%", "motion": "stretches V–O antisymmetrically"}, {"frequency_cm-1": 621, "symmetry": "Bu (⊥ b)", "relative_intensity": 66, "raman_active": false, "kinetic_energy": "O 77%, V 23%", "motion": "stretches V–O antisymmetrically"}, {"frequency_cm-1": 625, "symmetry": "Bg", "relative_intensity": null, "raman_active": true, "kinetic_energy": "O 74%, V 26%", "motion": "stretches V–O antisymmetrically"}, {"frequency_cm-1": 649, "symmetry": "Au (∥ b)", "relative_intensity": 8, "raman_active": false, "kinetic_energy": "O 70%, V 30%", "motion": "stretches V–O antisymmetrically"}, {"frequency_cm-1": 654, "symmetry": "Bu (⊥ b)", "relative_intensity": 100, "raman_active": false, "kinetic_energy": "O 68%, V 32%", "motion": "stretches V–O antisymmetrically"}, {"frequency_cm-1": 659, "symmetry": "Bg", "relative_intensity": null, "raman_active": true, "kinetic_energy": "O 68%, V 32%", "motion": "stretches V–O antisymmetrically"}, {"frequency_cm-1": 660, "symmetry": "Ag", "relative_intensity": null, "raman_active": true, "kinetic_energy": "O 69%, V 31%", "motion": "stretches V–O antisymmetrically"}, {"frequency_cm-1": 668, "symmetry": "Au (∥ b)", "relative_intensity": 73, "raman_active": false, "kinetic_energy": "O 74%, V 25%", "motion": "stretches V–O antisymmetrically"}, {"frequency_cm-1": 689, "symmetry": "Ag", "relative_intensity": null, "raman_active": true, "kinetic_energy": "O 67%, V 32%", "motion": "stretches V–O antisymmetrically"}, {"frequency_cm-1": 696, "symmetry": "Bu (⊥ b)", "relative_intensity": 5, "raman_active": false, "kinetic_energy": "O 72%, V 28%", "motion": "stretches V–O antisymmetrically"}, {"frequency_cm-1": 704, "symmetry": "Au (∥ b)", "relative_intensity": 15, "raman_active": false, "kinetic_energy": "O 77%, V 23%", "motion": "stretches V–O antisymmetrically"}, {"frequency_cm-1": 708, "symmetry": "Bg", "relative_intensity": null, "raman_active": true, "kinetic_energy": "O 69%, V 31%", "motion": "stretches V–O antisymmetrically"}, {"frequency_cm-1": 757, "symmetry": "Ag", "relative_intensity": null, "raman_active": true, "kinetic_energy": "O 100%", "motion": "stretches V–O symmetrically"}, {"frequency_cm-1": 758, "symmetry": "Bg", "relative_intensity": null, "raman_active": true, "kinetic_energy": "O 99%", "motion": "stretches V–O symmetrically"}, {"frequency_cm-1": 759, "symmetry": "Bu (⊥ b)", "relative_intensity": 2, "raman_active": false, "kinetic_energy": "O 98%", "motion": "stretches V–O symmetrically"}, {"frequency_cm-1": 764, "symmetry": "Au (∥ b)", "relative_intensity": 4, "raman_active": false, "kinetic_energy": "O 96%", "motion": "stretches V–O"}]}, "ground_state": {"method": "r²SCAN+U", "program": "dft", "energy_above_hull_meV_per_atom": 0, "magnetic_order": "antiferromagnetic", "kind_of_order_is_decided_in_this_method": false}, "notes_on_the_results": {"notes": ["The Born charges, as means over directions and each element's atoms, are 2.83 for Ba, 3.60 for V and −2.32 for O. A line's dipole needn't follow from the mean Born charges, since their principal values run from −3.87 to −1.40 for O.", "The remaining notes are on the crystal's structure and ground state.", "The crystal's relaxation began in space group Pna2_1 with 28 atoms in the primitive cell, and didn't keep that symmetry.", "The lowest calculated mixture of competing phases rests on the fitted energy of V, with which that metal's compounds are usually off by 0.1 eV for each of its atoms, and seldom by over 0.3. Alloys and other metal-rich compounds of V are left out in r²SCAN+U, and one of them might lower the mixture.", "The magnetic order is undecided, since the lowest states are too close to rank with confidence.", "The gap depends on the order: in r²SCAN+U and on the same k-points, another state, with a net moment of 1.0 μB per formula unit, has a gap that is 0.13 eV narrower."]}, "run_times": {"this_property": ["r²SCAN+U finite-difference Γ-point phonons with their ground state (28 atoms, 48 k-points, spin-polarised): 51 min on 16 vCPUs (Intel Xeon).", "r²SCAN+U single point with Berry-phase polarisation, 43 runs (28 atoms, 120 k-points, spin-polarised): 53 s to 5.7 min each on 16 vCPUs, summing to 1.9 h.", "HSE06 single point (28 atoms, 24 k-points, spin-polarised): 13 min on 16 vCPUs (AMD EPYC).", "HSE06 DFPT permittivity and Born charges with their ground state (28 atoms, 24 k-points, further k-points of its own for the field's response, spin-polarised): 31 min on 32 vCPUs (Intel Xeon).", "Together these used 63 vCPU-hours."]}}